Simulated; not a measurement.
{"formula": "BaSrAuAs", "space_group": "F-43m", "property": "lattice thermal conductivity", "of": {"temperature_K": 600}, "method": {"name": "the phonons' Boltzmann equation with three-phonon, four-phonon and isotope scattering, and wave-like tunnelling between branches, on forces from r²SCAN+rVV10", "program": "The DFT code, phono3py 4.13 and FourPhonon 1.3, with our own scripts for the force constants", "known_error": "In our tests near 300 K, some in PBEsol, crystals that were too anharmonic for this method or had imaginary modes came out at 0.3 to 4 times the measured value."}, "notes": ["Ba and Sr are ordered here on sites with like surroundings, over which a real sample may mix them at random. The conductivity is the ordered model's. Scattering by disorder is left out, so the disordered alloy's may be several times lower, above all where it mixes unlike masses.", "Wavevectors q are in the reciprocal axes of the conventional cell.", "The values leave out spin–orbit coupling."], "caution": "Some of these results are doubtful; see the notes after them.", "values": {"conductivity_W_per_m_K": null}, "structure": {"cell": {"a": 7.752}, "sites": [["Ba", "4a", 0, 0, 0], ["Sr", "4b", 0.5, 0.5, 0.5], ["Au", "4c", 0.25, 0.25, 0.25], ["As", "4d", 0.75, 0.75, 0.75]], "relaxed_in": "r²SCAN+rVV10", "starting_structure": "a calculated one from the Alexandria database"}, "ground_state": {"method": "r²SCAN+rVV10", "program": "dft", "energy_above_hull_meV_per_atom": 44, "magnetic_order": "none"}, "notes_on_the_results": {"notes": ["The conductivity isn't settled, since in displacements as large as thermal motion's at 600 K the cubic forces are 32.1% of the harmonic ones, and we trust force constants of the lattice at rest only up to 30%. The fitted force constants give no imaginary phonon.", "Its phonons' widths are on average 9.4% of their frequencies, where we trust this perturbation theory only up to 8%. The solution itself came to 0.52 W/(m K), as a mean over directions. That and the figures below may be far off, and count as no values. In our tests, crystals that were too anharmonic mostly came out at 0.4 to 0.9 times their measured conductivities, but CuI at 4 times. The force constants were fitted to the forces in 84 randomly displaced supercells, with Born charges found by perturbation theory with r²SCAN.", "The heat capacity is 1.42 MJ/(m³ K). In displacements as large as classical thermal motion's, the cubic forces are 32% of the harmonic ones. The strongest bonds set that figure, which says little of a loosely held atom. Over all the modes, most of which carry little heat, the phonons' widths are on average 9.4% of their frequencies. Four-phonon collisions make 21% of the scattering of those that carry the heat.", "Half of the heat is carried by phonons below 43 cm⁻¹, and nine tenths below 111, in a spectrum that reaches 155. Half is carried by free paths of over 1.7 nm, in modes that hold 3.6% of the heat capacity. Half is carried by phonons that are faster than 1.5 km/s, and half by those that live longer than 1.2 ps. These medians follow whichever modes still carry the heat, so more scattering can raise them.", "By frequency, in steps of 20 cm⁻¹ from zero, the shares of the heat are 29, 20, 2, 19, 13, 9 and 6%, with 2% above 140. By branch, counted from the lowest at each wavevector, the first 6 carry 13, 19, 18, 4, 8 and 10%, and the other 6 together 28%.", "These are the 8 modes with the largest shares of the heat on this mesh of 3,375 wavevectors, each with its number of equivalent wavevectors, its frequency, speed and lifetime, and their joint share: branch 3 at q = (2/15, 0, 0), ×6, 20 cm⁻¹, 3.2 km/s, 20 ps, 5.8%; branch 2 at q = (2/15, 2/15, 0), ×12, 17 cm⁻¹, 1.8 km/s, 28 ps, 4.3%; branch 3 at q = (1/15, 1/15, 1/15), ×8, 15 cm⁻¹, 3.0 km/s, 11 ps, 4.1%; branch 1 at q = (1/15, 1/15, 1/15), ×8, 10 cm⁻¹, 1.9 km/s, 24 ps, 3.6%; branch 2 at q = (1/15, 1/15, 1/15), ×8, 10 cm⁻¹, 1.9 km/s, 24 ps, 3.6%; branch 3 at q = (1/5, 1/15, 1/15), ×24, 30 cm⁻¹, 2.6 km/s, 4.3 ps, 2.6%; branch 2 at q = (1/5, 1/15, 1/15), ×24, 17 cm⁻¹, 1.7 km/s, 7.0 ps, 1.7%; branch 3 at q = (2/15, 2/15, 0), ×12, 25 cm⁻¹, 2.8 km/s, 4.2 ps, 1.6%. The modes nearest Γ also stand for the longer waves that the mesh misses, so their shares, and those of the lowest frequencies, depend on the mesh. The four-phonon rates are sampled at random, so the lifetime and share of a mode that is scattered mostly that way can be far off.", "It would be 21% higher without four-phonon scattering, the same with one isotope of each element, and the same by relaxation times, which treat every collision as resisting the flow. Tunnelling between modes gives 27% of it, or 0.14 W/(m K), which is left out of the shares of the heat above. Our own correction for the longest sound waves, which phono3py's mesh samples poorly, gives 7% of the conductivity. In grains of 100 nm, whose walls scatter every phonon, it is 0.47 W/(m K), or 90% as much. That includes 0.14 W/(m K) of tunnelling, which was calculated again with the walls' scattering added to the modes' widths. Of the heat in those grains, tunnelling aside, half is carried below 66 cm⁻¹ and nine tenths below 115, and the lowest three branches carry 45%. Tunnelling isn't calculated again for the mean values without four-phonon scattering and with one isotope of each element, but is held at 0.14 W/(m K).", "By the fitted force constants, the lowest optical mode at Γ is 62 cm⁻¹, with 60% of its kinetic energy on Au, 15% on Ba, 14% on As and 10% on Sr; and the lowest mode of the waves that double the cell, at L, is 39 cm⁻¹, moving the atoms mostly across the wavevector, with 87% of its kinetic energy on Au and 10% on Ba. Under 40 cm⁻¹ the fit can be off by tens of cm⁻¹, and can hide a weak instability. A mode can be low because its atoms are heavy, so these shares needn't show which atom is held most loosely.", "At 600 K its phonons are strongly damped. Heat then also shifts their frequencies, which is left out, and can change the value by a third or more.", "A separate calculation of its harmonic spectrum, by frozen waves, found no imaginary mode at its own wavevectors.", "The remaining notes are on the crystal's structure and ground state.", "At its size, the gap in r²SCAN+rVV10 is typically 20 to 40% too narrow, by our tests, and can be under half the real one."]}, "run_times": {"this_property": ["Drawing of randomly displaced supercells: 1 s on 4 vCPUs (AMD EPYC).", "r²SCAN+rVV10 single point, 60 runs: from 8 s (32 atoms, 6 k-points) to 30 s (32 atoms, 30 k-points) on 16 vCPUs (AMD EPYC), summing to 12 min.", "r²SCAN+rVV10 single point, 28 runs: from 11 s (16 atoms, 9 k-points) to 24 s (24 atoms, 2×2×2 k-mesh) on 4 vCPUs (AMD EPYC), summing to 8.2 min.", "r²SCAN DFPT permittivity and Born charges with their ground state (4 atoms, 6×6×6 k-mesh, 10×10×10 k-mesh for the density and further k-points of its own for the field's response): 84 s on 4 vCPUs (AMD EPYC).", "phono3py and FourPhonon, phonon Boltzmann transport with three-phonon scattering and randomly sampled four-phonon processes, after a fit of force constants to given forces (4 atoms, 3,375 three-phonon q-points): 1.9 min on 16 vCPUs (AMD EPYC).", "Together these used 4.3 vCPU-hours."]}}